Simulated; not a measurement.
{"formula": "YCoGa", "space_group": "Pnma", "property": "relaxed structure and formation energy", "method": {"name": "r²SCAN", "program": "dft", "known_error": "On magnetic metals in our tests, it missed measured formation enthalpies by 0.08 eV per atom and volumes by 2% on average. Its competing phases and elements may have used any of our builds. Put on one zero, their energies agreed within 0.13 meV per atom in nine of ten, but about one magnetic run in fifty ended in another state."}, "notes": ["A learned potential took the relaxation's first steps, and DFT finished it. No distortion of lower symmetry was looked for, except any that an order of spins or orbitals brings, so the crystal may be unstable against one.", "The hull is built from a list of measured and predicted phases of these elements, in the same method. Most of those were relaxed by a learned potential and then loosely by DFT, which in a few left the potential's cell as it was.", "In our tests the cohesive energies of 22 transition metals missed by 0.4 eV per atom on average, and a compound carries its elements' errors in proportion.", "The states at the Fermi level are averaged over about 0.1 eV.", "A crystal with this formula and space group has been made, but this one began from another, predicted structure, and needn't have the same arrangement of atoms.", "The formation energy is relative to hcp Y (ferromagnetic in r²SCAN, unlike the real metal; the moments lower that metal by about 40 meV per Y atom), ferromagnetic fcc Co (lower in r²SCAN than its usual form) and α-Ga.", "r²SCAN puts the magnetic metals Cr, Fe and Co too low in energy beside many of their compounds, so one that has been made can seem unstable, most of all where that element is among its competing phases. In our tests, the formation energies of CoSb, Co₂P, Zr₂Co, HfCo₂, FeGe, FeSi and Cr₃Si lay about 0.1 to 0.2 eV per atom above measured ones, but those of Pt's alloys with Cr or Fe (CrPt₃, FePt, FePt₃ and Fe₃Pt) lay about as far below.", "A non-collinear magnetic order, of which none was calculated, may be lower.", "r²SCAN can give a metal moments that are too large, or that the real one lacks, and can choose the wrong order."], "caution": "Some of these results are doubtful; see the notes after them.", "values": {"formation_energy_eV_per_atom": -0.457, "energy_above_hull_meV_per_atom": 52, "cohesive_energy_eV_per_atom": 4.35, "band_gap_eV": 0.0, "states_at_fermi_level_per_eV_per_atom": 0.59, "unenhanced_sommerfeld_coefficient_mJ_per_K2_per_mol_of_atoms": 1.39, "density_g_per_cm3": 6.62, "volume_Å3_per_atom": 18.19, "magnetic_order": "antiferromagnetic", "kind_of_order_is_decided_in_this_method": true, "net_moment_μB_per_formula_unit": 0.0, "dimensions_of_bonding": 3, "is_polar": false, "nearest_neighbours_Å": {"Co–Ga": 2.47, "Y–Co": 2.87}, "neighbours": {"Y": "6 Co (4 at 2.87 to 2.97 and 2 at 3.54 Å), 6 Ga at 3.03 to 3.13 Å and 4 Y (2 at 3.49 and 2 at 3.68 Å)", "Co": "4 Ga (1 at 2.47 and 3 at 2.53 Å), 6 Y (4 at 2.87 to 2.97 and 2 at 3.54 Å) and 2 Co at 3.30 Å", "Ga": "4 Co (1 at 2.47 and 3 at 2.53 Å) and 6 Y at 3.03 to 3.13 Å"}, "shortest_distances_of_other_pairs_Å": {"Ga–Ga": 3.84}, "lowest_mixture_of_other_formulas": [{"formula": "YGa", "space_group": "Cmcm", "share_of_atoms": 0.667, "formation_energy_eV_per_atom": -0.764, "structure_is_from": "the Materials Project"}, {"formula": "Co", "share_of_atoms": 0.333}], "energy_above_that_mixture_meV_per_atom": 52}, "structure": {"cell": {"a": 7.214, "b": 4.418, "c": 6.85}, "sites": [["Y", "4c", 0.0206, 0.25, 0.1956], ["Co", "4c", 0.3446, 0.25, 0.9285], ["Ga", "4c", 0.1938, 0.25, 0.6041]], "relaxed_in": "r²SCAN", "before_relaxation": {"source": "a calculated one from the Open Quantum Materials Database", "space_group": "Pnma", "cell": {"a": 7.041, "b": 4.399, "c": 6.895}, "sites": [["Y", "4c", 0.0202, 0.25, 0.1957], ["Co", "4c", 0.3448, 0.25, 0.9341], ["Ga", "4c", 0.1947, 0.25, 0.6045]]}}, "notes_on_the_results": {"notes": ["Learned potentials relaxed some other structures of this formula and put them higher, and DFT didn't calculate them, so one may still be lower. The nearest is in space group C2/m, and is estimated to lie about 40 meV per atom higher.", "The relaxed crystal is itself among the listed phases, one from the Materials Project, and the Materials Project or the COD lists a sample in its space group."]}, "run_times": {"relaxation_and_ground_state": ["The learned potential PET-OMat, first guess at the structure, which DFT may not use (12 atoms): 6 s on 4 vCPUs (Intel Xeon).", "r²SCAN single point, 2 runs (12 atoms): 8 s (192 k-points, light settings) and 11 s (48 k-points, spin-polarised) on 4 vCPUs (AMD EPYC).", "r²SCAN single point, 15 runs (spin-polarised): from 11 s to 60 s (both of those: 24 atoms, 96 k-points, light settings) on 16 vCPUs, summing to 6.8 min.", "r²SCAN relaxation, 2 runs (12 atoms, spin-polarised): 15 s (200 k-points, 5 steps) and 24 s (180 k-points, 9 steps) on 16 vCPUs (AMD EPYC).", "r²SCAN single point with band energies (12 atoms, 400 k-points, bands at 294 k-points, spin-polarised): 24 s on 16 vCPUs (AMD EPYC).", "Together these used 2.1 vCPU-hours."]}}